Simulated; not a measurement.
{"formula": "MgGa12", "space_group": "Im-3", "property": "optical response and colour of a metal", "method": {"name": "r²SCAN", "program": "dft", "known_error": "In our tests on 21 metals, its reflectance near 633 nm missed the measured one by 4 percentage points in the median, but by 19 to 28 in copper, TiN and AuAl₂, and in an earlier test by 38 in VN."}, "notes": ["The spectrum is that of independent particles, without local fields or spin–orbit coupling. The free electrons' damping isn't calculated, but taken as 0.1 eV. The transitions between bands are smeared by 0.1 eV, and their lifetimes, which would smooth peaks and dips, are left out.", "A reflectance is a flat surface's at normal incidence, and the colour is that of its mirror reflection in daylight. They and ε are means over polarisations. The film is free-standing and has that mean ε, and the sunlight is AM1.5G. The sphere is far smaller than the wavelength, and a value for a range is a mean over photon energy.", "The lowest plasmon is taken as the first energy at which ε₁ rises through zero with an ε₂ under 2, or under 5 if that zero is sharp. The strongest peak of energy loss can lie far higher. Over 8 eV ε₁ often grazes zero, so the plasmon can be many eV wide, and another zero could have counted. Its energy hasn't been tested against measurement."], "structure": {"cell": {"a": 7.781}, "sites": [["Mg", "2a", 0, 0, 0], ["Ga", "24g", 0, 0.2014, 0.3091]], "relaxed_in": "r²SCAN", "starting_structure": "a calculated one, made by putting other elements into a structure from the Materials Project or the Crystallography Open Database and relaxing it with the learned potential PET-OMat"}, "values": {"unscreened_plasma_energy_of_free_electrons_eV": 9.06, "lowest_plasmon_eV": 13.71, "interband_onset_eV": null, "reflectance_percent": {"450 nm": 90, "550 nm": 91, "633 nm": 91, "650 nm": 91}, "permittivity_at_633_nm": {"ε1": -52, "ε2": 19}, "interband_ε2": {"0.5 eV": 252, "0.75 eV": 127, "1 eV": 97, "1.25 eV": 62, "1.5 eV": 38, "2 eV": 17, "3 eV": 6.1, "5 eV": 1.6}, "plasmonic_quality_−ε1/ε2_at_633_nm": 2.7, "colour_CIELAB": {"L*": 96, "a*": 0, "b*": 1, "C*": 1}, "sunlight_absorbed_by_an_opaque_piece_percent": 9, "daylight_through_a_10_nm_film_percent": 10, "absorption_of_a_small_sphere_in_water_um2_per_um3": {"400 to 700 nm": 2.9, "700 to 1350 nm": 0.69}, "mean_interband_ε2_from_800_to_2500_nm": 102}, "ground_state": {"method": "r²SCAN", "program": "dft", "energy_above_hull_meV_per_atom": 107, "magnetic_order": "none"}, "notes_on_the_results": {"notes": ["With the transitions between bands, the lowest plasmon lies at 13.71 eV, where the mean ε₁ rises through zero and ε₂, with the free electrons' part, is 0.09.", "The mean ε₂ of the transitions between bands is already over 1 at 0.3 eV, the lowest energy that is looked at, so no onset is given. A clear window, in which it stays under 1 just above the plasmon, is looked for only where the plasmon lies under 5 eV.", "The absorption of a small sphere of it in water has no strong, clear peak between 0.5 and 5 eV, but rises to 37 μm² per μm³ by 5 eV. The sphere's plasmon needs ε₁ near −3.5 and a small ε₂."]}, "run_times": {"this_property": ["r²SCAN single point with independent-particle optics (13 atoms, 256 k-points, 153 bands, k·p interpolation between the k-points): 2.0 min on 4 vCPUs (Intel Xeon)."]}}